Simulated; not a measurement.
{"series": "recombinative desorption, as the reaction changes (crystal: Ge; face: (001)-2×1; cover of the other sites: H; site: the two atoms of one dimer)", "what_changes": "the reaction", "about": "These values are gathered from the members' own records, and the series may have further members that aren't given here. A pair of members is compared in the methods that have both. The methods disagree on it if two put it in opposite orders, each by more than any stated margin, and it's otherwise too close to tell if one is within that margin. Signs are counted likewise. A percentage is null where the mean size is within the margin. Agreement between methods doesn't show that they're right.", "quantities": [{"quantity": "the barrier from the lowest earlier minimum on the surface to the saddle, in eV", "methods_and_checks": ["Plane-wave PAW DFT on slabs in the DFT code, with no zero-point terms. A learned potential proposed the structures, r²SCAN+rVV10 converged them, and any other method is a single point on those. This sort of step missed our check against measurements. Against 6 measured barriers to the desorption of H₂ from Si, Ge and diamond, and of HCl and HBr from Ge, with zero-point terms added and the lowest of our mechanisms for each, r²SCAN+rVV10 was off by 0.33 eV on average (15% of their mean size), and too high in 4. On the same structures the error was 0.34 eV (15%) in HSE06-D3(BJ), 0.43 eV (19%) in rev-vdW-DF2, 0.49 eV (21%) in RPBE. Of 8 differences over 0.3 eV between those cases, r²SCAN+rVV10 had the right sign in 8, and was off by 0.63 eV (39%) on average. Most of the references rest on desorption peaks with an assumed prefactor, and are uncertain by about 15%. The largest misses, on diamond, are each for one mechanism. RPBE has no dispersion term, so can put a state that dispersion binds, as it does a large adsorbed molecule, far too high. The methods' agreement is therefore also counted without it. A value “on a cluster” is a hybrid's on the slab, corrected to the named method on a cluster that is cut from it, and so isn't independent of that hybrid's."], "members": [{"member": "Br* + H* → HBr(g), at the two atoms of one dimer (Ge–Br and Ge–H)", "note": "Its own record lists a doubt. Its saddle is very loose, or another motion's.", "r²SCAN+rVV10": 1.98, "HSE06-D3(BJ)": 1.94, "rev-vdW-DF2": 1.6, "RPBE": 1.59, "ωB97M-V on a cluster": 1.96}, {"member": "CH₃* + H* → CH₄(g), at the two atoms of one dimer (Ge–CH₃ and Ge–H)", "r²SCAN+rVV10": 2.4, "HSE06-D3(BJ)": 2.45, "rev-vdW-DF2": 2.14, "RPBE": 2.2, "ωB97M-V on a cluster": 2.74}, {"member": "Cl* + H* → HCl(g), at the two atoms of one dimer (Ge–Cl and Ge–H)", "note": "The path rises with no saddle."}, {"member": "F* + H* → HF(g), at the two atoms of one dimer (Ge–F and Ge–H)", "r²SCAN+rVV10": 1.78, "HSE06-D3(BJ)": 1.82, "rev-vdW-DF2": 1.53, "RPBE": 1.61, "ωB97M-V on a cluster": 1.97}, {"member": "H* + H* → H₂(g), at the two atoms of one dimer (Ge–H and Ge–H)", "r²SCAN+rVV10": 2.14, "HSE06-D3(BJ)": 2.2, "rev-vdW-DF2": 1.83, "RPBE": 1.91, "ωB97M-V on a cluster": 2.53}, {"member": "I* + H* → HI(g), at the two atoms of one dimer (Ge–I and Ge–H)", "note": "The path rises with no saddle."}], "agreement": {"margin": 0.03, "all methods but RPBE and ωB97M-V on a cluster": {"on_each_member's_sign": {"agree": 4, "disagree": 0}, "on_each_pair's_order": {"agree": 6, "disagree": 0}}, "all methods": {"on_each_member's_sign": {"agree": 4, "disagree": 0}, "on_each_pair's_order": {"agree": 5, "disagree": 0, "too_close_to_tell": 1}}, "HSE06-D3(BJ) against r²SCAN+rVV10": {"on_each_member's_sign": {"agree": 4, "disagree": 0}, "on_each_pair's_order": {"agree": 6, "disagree": 0}, "mean_difference": 0.0275, "mean_absolute_difference_as_percent_of_the_mean_size": 2.3, "mean_absolute_difference_in_changes_between_members_as_percent_of_their_mean_size": 15.3}, "rev-vdW-DF2 against r²SCAN+rVV10": {"on_each_member's_sign": {"agree": 4, "disagree": 0}, "on_each_pair's_order": {"agree": 6, "disagree": 0}, "mean_difference": -0.3, "mean_absolute_difference_as_percent_of_the_mean_size": 14.5, "mean_absolute_difference_in_changes_between_members_as_percent_of_their_mean_size": 21.8}, "RPBE against r²SCAN+rVV10": {"on_each_member's_sign": {"agree": 4, "disagree": 0}, "on_each_pair's_order": {"agree": 5, "disagree": 0, "too_close_to_tell": 1}, "mean_difference": -0.247, "mean_absolute_difference_as_percent_of_the_mean_size": 11.9, "mean_absolute_difference_in_changes_between_members_as_percent_of_their_mean_size": 34.2}, "ωB97M-V on a cluster against r²SCAN+rVV10": {"on_each_member's_sign": {"agree": 4, "disagree": 0}, "on_each_pair's_order": {"agree": 5, "disagree": 0, "too_close_to_tell": 1}, "mean_difference": 0.225, "mean_absolute_difference_as_percent_of_the_mean_size": 11.3, "mean_absolute_difference_in_changes_between_members_as_percent_of_their_mean_size": 68.3}}}, {"quantity": "the largest rise on the whole way from the reactants to the products, any desorption included, in eV", "methods_and_checks": ["Plane-wave PAW DFT on slabs in the DFT code, with no zero-point terms. A learned potential proposed the structures, r²SCAN+rVV10 converged them, and any other method is a single point on those. This sort of step missed our check against measurements. Against 6 measured barriers to the desorption of H₂ from Si, Ge and diamond, and of HCl and HBr from Ge, with zero-point terms added and the lowest of our mechanisms for each, r²SCAN+rVV10 was off by 0.33 eV on average (15% of their mean size), and too high in 4. On the same structures the error was 0.34 eV (15%) in HSE06-D3(BJ), 0.43 eV (19%) in rev-vdW-DF2, 0.49 eV (21%) in RPBE. Of 8 differences over 0.3 eV between those cases, r²SCAN+rVV10 had the right sign in 8, and was off by 0.63 eV (39%) on average. Most of the references rest on desorption peaks with an assumed prefactor, and are uncertain by about 15%. The largest misses, on diamond, are each for one mechanism. RPBE has no dispersion term, so can put a state that dispersion binds, as it does a large adsorbed molecule, far too high. The methods' agreement is therefore also counted without it. A value “on a cluster” is a hybrid's on the slab, corrected to the named method on a cluster that is cut from it, and so isn't independent of that hybrid's."], "members": [{"member": "Br* + H* → HBr(g), at the two atoms of one dimer (Ge–Br and Ge–H)", "note": "Its own record lists a doubt.", "r²SCAN+rVV10": 2.3, "HSE06-D3(BJ)": 2.31, "rev-vdW-DF2": 1.89, "RPBE": 1.61, "ωB97M-V on a cluster": 2.35}, {"member": "CH₃* + H* → CH₄(g), at the two atoms of one dimer (Ge–CH₃ and Ge–H)", "r²SCAN+rVV10": 2.4, "HSE06-D3(BJ)": 2.45, "rev-vdW-DF2": 2.14, "RPBE": 2.2, "ωB97M-V on a cluster": 2.74}, {"member": "Cl* + H* → HCl(g), at the two atoms of one dimer (Ge–Cl and Ge–H)", "note": "No saddle was found. Its own record lists a doubt.", "r²SCAN+rVV10": 2.12, "HSE06-D3(BJ)": 2.08, "rev-vdW-DF2": 1.72, "RPBE": 1.44, "ωB97M-V on a cluster": 2.16}, {"member": "F* + H* → HF(g), at the two atoms of one dimer (Ge–F and Ge–H)", "r²SCAN+rVV10": 1.78, "HSE06-D3(BJ)": 1.82, "rev-vdW-DF2": 1.53, "RPBE": 1.61, "ωB97M-V on a cluster": 1.97}, {"member": "H* + H* → H₂(g), at the two atoms of one dimer (Ge–H and Ge–H)", "r²SCAN+rVV10": 2.14, "HSE06-D3(BJ)": 2.2, "rev-vdW-DF2": 1.83, "RPBE": 1.91, "ωB97M-V on a cluster": 2.53}, {"member": "I* + H* → HI(g), at the two atoms of one dimer (Ge–I and Ge–H)", "note": "No saddle was found.", "r²SCAN+rVV10": 2.43, "HSE06-D3(BJ)": 2.51, "rev-vdW-DF2": 2.02, "RPBE": 1.67, "ωB97M-V on a cluster": 2.51}], "agreement": {"margin": 0.03, "all methods but RPBE and ωB97M-V on a cluster": {"on_each_member's_sign": {"agree": 6, "disagree": 0}, "on_each_pair's_order": {"agree": 13, "disagree": 1, "too_close_to_tell": 1}}, "all methods": {"on_each_member's_sign": {"agree": 6, "disagree": 0}, "on_each_pair's_order": {"agree": 9, "disagree": 4, "too_close_to_tell": 2}}, "HSE06-D3(BJ) against r²SCAN+rVV10": {"on_each_member's_sign": {"agree": 6, "disagree": 0}, "on_each_pair's_order": {"agree": 13, "disagree": 0, "too_close_to_tell": 2}, "mean_difference": 0.0333, "mean_absolute_difference_as_percent_of_the_mean_size": 2.1, "mean_absolute_difference_in_changes_between_members_as_percent_of_their_mean_size": 17.9}, "rev-vdW-DF2 against r²SCAN+rVV10": {"on_each_member's_sign": {"agree": 6, "disagree": 0}, "on_each_pair's_order": {"agree": 13, "disagree": 0, "too_close_to_tell": 2}, "mean_difference": -0.34, "mean_absolute_difference_as_percent_of_the_mean_size": 15.5, "mean_absolute_difference_in_changes_between_members_as_percent_of_their_mean_size": 31.5}, "RPBE against r²SCAN+rVV10": {"on_each_member's_sign": {"agree": 6, "disagree": 0}, "on_each_pair's_order": {"agree": 9, "disagree": 3, "too_close_to_tell": 3}, "mean_difference": -0.455, "mean_absolute_difference_as_percent_of_the_mean_size": 20.7, "mean_absolute_difference_in_changes_between_members_as_percent_of_their_mean_size": 114.6}, "ωB97M-V on a cluster against r²SCAN+rVV10": {"on_each_member's_sign": {"agree": 6, "disagree": 0}, "on_each_pair's_order": {"agree": 11, "disagree": 1, "too_close_to_tell": 3}, "mean_difference": 0.182, "mean_absolute_difference_as_percent_of_the_mean_size": 8.3, "mean_absolute_difference_in_changes_between_members_as_percent_of_their_mean_size": 64.2}}}, {"quantity": "the reaction energy, in eV", "methods_and_checks": ["Plane-wave PAW DFT on slabs in the DFT code, with no zero-point terms. A learned potential proposed the structures, r²SCAN+rVV10 converged them, and any other method is a single point on those. This sort of step missed our check against measurements. Against 6 measured barriers to the desorption of H₂ from Si, Ge and diamond, and of HCl and HBr from Ge, with zero-point terms added and the lowest of our mechanisms for each, r²SCAN+rVV10 was off by 0.33 eV on average (15% of their mean size), and too high in 4. On the same structures the error was 0.34 eV (15%) in HSE06-D3(BJ), 0.43 eV (19%) in rev-vdW-DF2, 0.49 eV (21%) in RPBE. Of 8 differences over 0.3 eV between those cases, r²SCAN+rVV10 had the right sign in 8, and was off by 0.63 eV (39%) on average. Most of the references rest on desorption peaks with an assumed prefactor, and are uncertain by about 15%. The largest misses, on diamond, are each for one mechanism. RPBE has no dispersion term, so can put a state that dispersion binds, as it does a large adsorbed molecule, far too high. The methods' agreement is therefore also counted without it. A value “on a cluster” is a hybrid's on the slab, corrected to the named method on a cluster that is cut from it, and so isn't independent of that hybrid's."], "members": [{"member": "Br* + H* → HBr(g), at the two atoms of one dimer (Ge–Br and Ge–H)", "note": "Its own record lists a doubt.", "r²SCAN+rVV10": 2.3, "HSE06-D3(BJ)": 2.31, "rev-vdW-DF2": 1.89, "RPBE": 1.59, "ωB97M-V on a cluster": 2.35}, {"member": "CH₃* + H* → CH₄(g), at the two atoms of one dimer (Ge–CH₃ and Ge–H)", "r²SCAN+rVV10": 1.05, "HSE06-D3(BJ)": 1.05, "rev-vdW-DF2": 0.67, "RPBE": 0.37, "ωB97M-V on a cluster": 1.15}, {"member": "Cl* + H* → HCl(g), at the two atoms of one dimer (Ge–Cl and Ge–H)", "note": "Its own record lists a doubt.", "r²SCAN+rVV10": 2.12, "HSE06-D3(BJ)": 2.08, "rev-vdW-DF2": 1.72, "RPBE": 1.44, "ωB97M-V on a cluster": 2.16}, {"member": "F* + H* → HF(g), at the two atoms of one dimer (Ge–F and Ge–H)", "r²SCAN+rVV10": 1.8, "HSE06-D3(BJ)": 1.63, "rev-vdW-DF2": 1.39, "RPBE": 1.19, "ωB97M-V on a cluster": 1.8}, {"member": "H* + H* → H₂(g), at the two atoms of one dimer (Ge–H and Ge–H)", "r²SCAN+rVV10": 1.41, "HSE06-D3(BJ)": 1.4, "rev-vdW-DF2": 0.97, "RPBE": 0.86, "ωB97M-V on a cluster": 1.51}, {"member": "I* + H* → HI(g), at the two atoms of one dimer (Ge–I and Ge–H)", "r²SCAN+rVV10": 2.43, "HSE06-D3(BJ)": 2.51, "rev-vdW-DF2": 2.02, "RPBE": 1.67, "ωB97M-V on a cluster": 2.51}], "agreement": {"margin": 0.03, "all methods but RPBE and ωB97M-V on a cluster": {"on_each_member's_sign": {"agree": 6, "disagree": 0}, "on_each_pair's_order": {"agree": 15, "disagree": 0}}, "all methods": {"on_each_member's_sign": {"agree": 6, "disagree": 0}, "on_each_pair's_order": {"agree": 15, "disagree": 0}}, "HSE06-D3(BJ) against r²SCAN+rVV10": {"on_each_member's_sign": {"agree": 6, "disagree": 0}, "on_each_pair's_order": {"agree": 15, "disagree": 0}, "mean_difference": -0.0217, "mean_absolute_difference_as_percent_of_the_mean_size": 2.8, "mean_absolute_difference_in_changes_between_members_as_percent_of_their_mean_size": 14.3}, "rev-vdW-DF2 against r²SCAN+rVV10": {"on_each_member's_sign": {"agree": 6, "disagree": 0}, "on_each_pair's_order": {"agree": 15, "disagree": 0}, "mean_difference": -0.408, "mean_absolute_difference_as_percent_of_the_mean_size": 22.1, "mean_absolute_difference_in_changes_between_members_as_percent_of_their_mean_size": 3.3}, "RPBE against r²SCAN+rVV10": {"on_each_member's_sign": {"agree": 6, "disagree": 0}, "on_each_pair's_order": {"agree": 15, "disagree": 0}, "mean_difference": -0.665, "mean_absolute_difference_as_percent_of_the_mean_size": 35.9, "mean_absolute_difference_in_changes_between_members_as_percent_of_their_mean_size": 13.7}, "ωB97M-V on a cluster against r²SCAN+rVV10": {"on_each_member's_sign": {"agree": 6, "disagree": 0}, "on_each_pair's_order": {"agree": 15, "disagree": 0}, "mean_difference": 0.0617, "mean_absolute_difference_as_percent_of_the_mean_size": 3.3, "mean_absolute_difference_in_changes_between_members_as_percent_of_their_mean_size": 7.2}}}]}